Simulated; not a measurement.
{"formula": "SrSb2B4O12", "space_group": "C2/c", "property": "refractive index and optical absorption", "method": {"name": "r²SCAN by independent particles, moved to HSE06's gap, without excitons, local fields, phonons or spin–orbit coupling", "program": "dft", "known_error": "In our tests on 54 crystals with direct gaps over 1.2 eV, it missed the refractive index measured below the gap by 3% on average, while Abbe numbers were about a quarter too high, and absorption near the edge was often only half the measured."}, "notes": ["If p, d or f levels of Sb form a band edge, spin–orbit coupling mixes them, which can brighten a weak or forbidden transition, though not one that parity forbids, and can shrink the spread between polarisations.", "Coordinates of k are in the reciprocal axes of the conventional cell.", "The remaining notes are on the crystal's structure and ground state.", "The gap in r²SCAN is typically 20 to 30% too narrow, by our tests."], "values": {"refractive_index_at_long_wavelengths": 1.71, "electronic_permittivity": 2.91, "refractive_index_at_589_nm": 1.72, "refractive_index_at_589_nm_by_polarisation": {"at 7° from c": 1.67, "along b": 1.75, "nearly perpendicular to the bc plane": 1.76}, "birefringence_at_long_wavelengths": 0.083, "birefringence_at_589_nm": 0.086, "abbe_number": 59, "onset_of_direct_absorption_at_1_per_μm_eV": 5.89, "onset_above_band_gap_eV": 0.45, "onset_of_direct_absorption_at_10_per_μm_eV": 6.4, "direct_absorption_at_589_nm_per_μm": 0, "efficiency_of_an_ideal_solar_cell_0.5_μm_thick_by_direct_absorption_percent": 0.0}, "structure": {"cell": {"a": 6.787, "b": 11.693, "c": 11.272, "beta": 100.93}, "sites": [["Sr", "4e", 0, 0.5351, 0.25], ["Sb", "4c", 0.25, 0.25, 0], ["Sb", "4e", 0, 0.1944, 0.25], ["B", "8f", 0.1222, 0.0248, 0.8916], ["B", "8f", 0.1527, 0.1672, 0.6164], ["O", "8f", 0.0361, 0.2581, 0.576], ["O", "8f", 0.0773, 0.0569, 0.6206], ["O", "8f", 0.1468, 0.325, 0.3387], ["O", "8f", 0.1712, 0.0786, 0.3499], ["O", "8f", 0.2063, 0.1815, 0.1514], ["O", "8f", 0.2201, 0.4063, 0.0626]], "relaxed_in": "r²SCAN", "starting_structure": "a guess, made by putting other elements into another crystal's structure, and relaxing or resizing it with learned potentials"}, "ground_state": {"method": "r²SCAN", "program": "dft", "energy_above_hull_meV_per_atom": 0, "magnetic_order": "none"}, "notes_on_the_results": {"notes": ["Every transition is moved up by 1.15 eV, which makes the least direct gap 5.70 eV, as in HSE06. The band gap in HSE06 is 5.44 eV, and without phonons nothing is absorbed between the two.", "The transition across r²SCAN's least direct gap, at a point near k = (0, 0.13, 0), is weak: its Kane energy 2|p|²/m is 0.14 eV, as a mean over polarisations. The first transition at that point whose mean Kane energy is 1 eV or more lies 1.94 eV higher.", "Some polarisation reaches 1 per μm at 5.72 eV, and at 6.17 eV all of them do, a spread of 0.44 eV. The first polarisation lies at 41° from c and the last at 34° from c, 75° apart.", "Up to 13 eV, the mean ε₂, smoothed by 0.1 eV, has a peak of 4.1 at 10.4 eV.", "The onsets share the error of HSE06's gap. In our tests on crystals other than halides to which it gave 4 to 6 eV, HSE06 missed 14 measured band gaps by 0.4 eV on average, nearly always too narrow, and 28 edges of absorption by as much, either way."]}, "run_times": {"this_property": ["HSE06 single point with band energies (38 atoms, 12 k-points, bands at 5 k-points): 37 s on 16 vCPUs (AMD EPYC).", "r²SCAN single point with independent-particle optics (38 atoms, 45 k-points, 235 bands, k·p interpolation between the k-points): 48 s on 16 vCPUs (AMD EPYC).", "r²SCAN single point with independent-particle optics (38 atoms, 45 k-points, 1 k-point for the optics, 76 empty bands): 21 s on 16 vCPUs (AMD EPYC).", "Together these used 28 vCPU-minutes."]}}